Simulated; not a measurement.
{"step": "Si(CH3)(CHCH2)* → SiCHCH2* + CH3*", "face": "Cu(111)", "about": "Part of a network of reactions for the thermal atomic layer deposition of Cu on itself. The slab was cut from the crystal at rev-vdW-DF2's lattice (a = 3.608 Å), and is 6.2 Å thick, with its lowest 50% of atoms held. In rev-vdW-DF2's tests of this slab with Cl, CO and an adatom, a finer k-mesh than the energies' moved an energy of adsorption by up to 0.02 eV (1.4%), a wider cell (where the site was the same) by 0.03 eV (2.2%), and more held layers by 0.04 eV (3.0%), where the percentages are of those energies' mean size.", "method": "Plane-wave PAW DFT in our DFT code. rev-vdW-DF2 made the structures and vibrations, from starts that learned potentials proposed, and r²SCAN+rVV10, optB88-vdW and RPBE are single points on those structures. optB88-vdW is close kin to rev-vdW-DF2, so their agreement shows little, and RPBE has no dispersion, so it binds large fragments too weakly. A star marks what is adsorbed. Each fragment is alone in its cell on a clean face, where a film that grows is crowded and rough. Energies are electronic, with no zero-point energy unless they say so. The slab is Cu64, with its lowest 32 atoms held, in a cell of 0.90 nm² by 25 Å, with a dipole correction. Its k-mesh is 2×2 shifted for structures and 4×4 shifted for energies, which are extrapolated from a Gaussian smearing of 0.2 eV. Each energy had a search for lower electronic states. rev-vdW-DF2's also tested for a magnet, and the other methods have spin only where it found one. Wavenumbers are with the slab held still, so by the reduced mass the stretch of a bond to one of its atoms is too low, by up to about half where that atom is much the lighter. Reactants and products are each at their lowest found, and apart, from runs that aren't among those timed here. Atoms count as bonded within 1.22 times the sum of their covalent radii plus 0.1 Å, and hollows of different stacking aren't told apart.", "search": "The learned potential PET-MAD began 18 scans and 40 guesses with the bonds half made, and refined the lowest, which it also tried at 24 other places. Another learned potential climbed from 32 copies of the lowest tops. DFT tried 4 of the lowest paths, and a lower one may exist. Moves between sites and conformers are taken to be faster than the step. One calculator jumped between all these structures, which is the likely cause of any warning on its trajectory's energy.", "known_errors": ["Against 15 barriers of small molecules on Ru, Rh, Ir and NiAl, derived from measurements (three are those of functionals that match molecular beams, one of them RPBE), the mean absolute error was 0.41 eV (46% of the mean size) in rev-vdW-DF2, 0.50 (55%) in r²SCAN+rVV10, 0.35 (39%) in optB88-vdW and 0.16 (18%) in RPBE. On average rev-vdW-DF2 put the 7 from the gas 0.56 eV (77%) too low, the 5 splittings on the surface 0.29 eV (31%) too low and the 3 recombinations 0.28 eV (22%) too high. In rev-vdW-DF2, 29 differences between them of over 0.2 eV (0.87 on average) were 58% off, and 86% had the right sign. So rev-vdW-DF2 missed our pass mark (0.2 eV and 25%, with differences under 50% off and 85% right in sign). RPBE met it. Trends between faces are barely tested. No measured case had a halogen, a precursor or a large ligand, or was on Mo or a silicide.", "A random 162 steps were searched again on PET-MAD alone, about three times as hard and from another seed. In rev-vdW-DF2 its top was over 0.1 eV lower (about 14% of a typical barrier) in 24, and that much higher in 11. Only 10 of the lower ones were converged saddles that lead to the products, and those were at most 0.5 eV lower.", "As a test of the program alone, VASP made r²SCAN+rVV10 single points on the same structures for 1099 steps of smaller fragments without spin. Its barriers differed from our DFT code's by a mean 0.004 eV (0.6% of their mean size), and by at most 0.03."], "outcome": "The top is a saddle that was converged on DFT's forces, with a negative curvature along its mode. DFT relaxations from its two sides gave the structures before and after it. Those could stop at 0.05 eV/Å, so either may be a shelf and no true minimum.", "top_above_the_reactants_eV": {"rev-vdW-DF2": 1.22, "r²SCAN+rVV10": 1.32, "optB88-vdW": 1.2, "RPBE": 1.07, "range": "0.25 eV, 21% of their mean size (0.12 eV without RPBE)"}, "reaction_energy_eV": {"rev-vdW-DF2": 0.87, "r²SCAN+rVV10": 0.83, "optB88-vdW": 0.9, "RPBE": 0.74, "range": "0.16 eV, 19% of their mean size (0.07 eV without RPBE)", "signs": "agree"}, "rates": {"about": "By transition-state theory, at kT/h over the highest in free energy of the top and the two sides, with no tunnelling, diffusion or count of equivalent paths. Where two fragments meet, a constant is per site, and is to be multiplied by both coverages. The adsorbate's atoms vibrate harmonically on a rigid slab, with imaginary modes and those under 50 cm⁻¹ raised to that, which understates the entropy of what is loosely bound.", "°C": [200, 300, 400], "forward": {"rev-vdW-DF2_zero_point_change_to_the_top_eV": -0.03, "rev-vdW-DF2_prefactor_over_the_top_at_300_°C_per_s": "1.0e+13", "log10_rate_constant_per_s": {"rev-vdW-DF2": [0.3, 2.5, 4.1], "r²SCAN+rVV10": [-0.7, 1.7, 3.4], "optB88-vdW": [0.5, 2.8, 4.3], "RPBE": [1.9, 3.9, 5.3], "range": [2.6, 2.2, 1.9], "range_without_RPBE": [1.2, 1.1, 0.9]}}, "backward": {"rev-vdW-DF2_zero_point_change_to_the_top_eV": 0.02, "rev-vdW-DF2_prefactor_over_the_top_at_300_°C_per_s": "4.1e+12", "log10_rate_constant_per_s": {"rev-vdW-DF2": [8.6, 9.3, 9.8], "r²SCAN+rVV10": [7.2, 8.1, 8.8], "optB88-vdW": [9.2, 9.8, 10.2], "RPBE": [8.9, 9.6, 10.0], "range": [2.0, 1.7, 1.4], "range_without_RPBE": [2.0, 1.7, 1.4]}}}, "in_rev-vdW-DF2": {"apart": {"Si(CH3)(CHCH2)*": "C to 1 Cu (×2); Si to 3 Cu", "SiCHCH2*": "Si to 3 Cu", "CH3*": "C to 3 Cu"}, "along_the_path": {"before": {"eV_against_the_top_on_the_structures_mesh": -1.24, "parting_Si6–C7_Å": 1.89, "bonded": "C to 1 Cu (×2); Si to 3 Cu"}, "top": {"eV_against_the_top_on_the_structures_mesh": 0.0, "parting_Si6–C7_Å": 2.74, "bonded": "Si to 4 Cu; C to 1 Cu"}, "after": {"eV_against_the_top_on_the_structures_mesh": -0.3, "parting_Si6–C7_Å": 4.1, "bonded": "Si to 3 Cu; C to 3 Cu"}}, "at_the_top": {"bonds_to_the_slab_Å": {"Si6–Cu(s)": [2.22, 2.22, 2.4, 2.7], "C7–Cu(s)": [2.06]}, "own_bonds_Å": {"C1–C4": 1.34, "C4–Si6": 1.86}, "bader_charge_e": 0.18, "bader_charges_e": {"C1": -0.03, "C4": -0.74, "Si6": 1.1, "C7": -0.27}, "work_function_eV": {"clean": 5.02, "with_it": 4.32}, "d_band_centre_of_the_bonded_atoms_when_clean_eV": -2.44, "largest_move_of_a_slab_atom_Å": 0.39, "wavenumbers_cm-1": "122i 50 60 71 95 147 178 217 246 339 374 480 589 660 693 951 972 978 1109 1235 1383 1385 1394 1569 2919 2996 3018 3037 3050 3102", "structure_Å": "C1 0.00 0.00 3.99; H2 -0.17 0.16 5.06; H3 -0.87 -0.30 3.40; C4 1.21 0.17 3.44; H5 2.06 0.46 4.07; Si6 1.47 -0.01 1.61; C7 3.68 -1.43 2.36; H8 4.56 -2.10 2.28; H9 3.99 -0.53 2.90; H10 2.90 -1.97 2.91; Cu(s) -0.47 1.11 0.09; Cu(s) 0.61 -1.20 -0.06; Cu(s) 2.08 1.33 -0.05; Cu(s) 3.25 -1.04 0.39"}}, "run_times": ["a search for a fragment's poses with the learned potential PET-MAD (74 atoms): 626 s on 16 vCPUs (Intel Xeon).", "a search for a step's saddles with the learned potential PET-MAD (74 atoms): 868 s on 16 vCPUs (AMD EPYC).", "rev-vdW-DF2 search for a saddle and its ends in our DFT code, with the learned potential PET-MAD choosing the steps, 2 runs (74 atoms): 1,046 to 1,705 s each on 16 vCPUs (AMD EPYC, Intel Xeon).", "rev-vdW-DF2 relaxation of a slab in our DFT code (64 atoms): 33 s on 16 vCPUs (AMD EPYC).", "rev-vdW-DF2 single point on a slab in our DFT code, with a search for lower electronic states, 3 runs (64 to 74 atoms): 22 to 346 s each on 16 vCPUs (AMD EPYC).", "r²SCAN+rVV10 single point on a slab in our DFT code, with a search for lower electronic states, 2 runs (64 to 74 atoms): 210 to 379 s each on 16 vCPUs (AMD EPYC).", "optB88-vdW single point on a slab in our DFT code, with a search for lower electronic states, 2 runs (64 to 74 atoms): 73 to 80 s each on 16 vCPUs (AMD EPYC, Intel Xeon).", "RPBE single point on a slab in our DFT code, with a search for lower electronic states, 2 runs (64 to 74 atoms): 50 to 79 s each on 16 vCPUs (AMD EPYC, Intel Xeon).", "searches for saddles and their ends with a learned potential, and not DFT (74 atoms): 42 s on one shared H100.", "rev-vdW-DF2 force constants of an adsorbate by finite differences in our DFT code, 2 runs (74 atoms): 405 to 1,308 s each on 16 vCPUs (AMD EPYC, Intel Xeon)."]}